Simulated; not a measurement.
{"formula": "La", "space_group": "P6_3/mmc", "property": "dilute substitutional solute", "of": {"solute": "Si"}, "method": {"name": "r²SCAN supercell, relaxed in a fixed cell and corrected for its strain", "program": "dft", "known_error": "In pure non-magnetic metals, plain r²SCAN missed 22 measured heats of solution by 0.13 eV on average and up to 0.5, 32 changes of volume by 0.6 Å³ and up to 3.8, with transition metals' the worst, and 18 bindings with a vacancy by 0.07 eV and up to 0.2, and all three heats at saturation were 0.3 to 0.7 eV too high."}, "notes": ["Those differ slightly, which adds to the error of any difference between the runs, and can by itself fail a check.", "One atom of Si took the place of one of La in a supercell of 48 atoms that repeats every 12.0 Å, and the atoms were relaxed in the fixed cell. Each of two unlike sites was calculated.", "An element's sites are numbered in the order in which the structure lists them."], "structure": {"cell": {"a": 3.782, "c": 12.036}, "sites": [["La", "2a", 0, 0, 0], ["La", "2c", "1/3", "2/3", 0.25]], "relaxed_in": "r²SCAN", "starting_structure": "a measured one from the Crystallography Open Database"}, "values": {"replaces": "La", "site": ["La", "2c", "1/3", "2/3", 0.25], "heat_of_solution_from_its_element_eV": -0.99, "heat_of_solution_at_saturation_eV": 0.82, "change_of_volume_Å3_per_solute_atom": -46.5, "strongest_binding_with_a_neighbouring_vacancy_eV": null}, "ground_state": {"method": "r²SCAN", "program": "dft", "energy_above_hull_meV_per_atom": 0, "magnetic_order": "none"}, "notes_on_the_results": {"notes": ["With a lone vacancy of La1, a check fails. One La lies 9.7 Å away, about as far as the supercell reaches, yet its bond to one La, which is 8.9 Å from the defect, goes from 3.78 to 3.51 Å. So the distortion may be that of the defect and its copies together, and a lone one's may differ. The crystal itself has a lower form, into which the defect lets it relax. With the atom put back, the supercell of 48 atoms relaxes to 5 meV per atom under the crystal, or 0.24 eV in all. There La has moved furthest, by 0.30 Å, and to within 0.1 Å the space group is P6_3/m. In a metal, so small a gain may come from the sampling of k-points. So any figure below for the binding energy is only as calculated, and doesn't count as a value.", "Its heat of solution on La2 is −0.99 eV, counted from Si (space group Fd-3m), so dissolving it gives off heat. The heat would be −0.81 eV on La1. At saturation the heat on La2 is 0.82 eV, with a chemical potential, counted from the element at 0 K, of −1.80 eV for Si, in equilibrium with solid La₅Si₃ from the Materials Project. The higher the heat at saturation, the less dissolves.", "With the Si on La2, relaxing moves the nearest atoms: 12 La by 0.15 to 0.37 Å inwards. The Si stays on the site, and as nearest neighbours has 12 La at 3.35 to 3.63 Å. By the cell's stress and the host's bulk modulus, each atom of Si would shrink the crystal by 46.5 Å³, or 125% of a mean atom's volume. For the fixed cell's strain, 0.06 eV has been taken off its energy there. For a large misfit, larger cells changed the heats by up to 0.2 eV in our three tests, and may change them by more. One La lies 8.3 Å away, about as far as the supercell reaches, yet its bond to one La, which is 6.4 Å from the defect, goes from 3.78 to 3.94 Å. So the distortion may be that of the defect and its copies together, and a lone one's may differ. This state has no moments, and no run started with one on the solute.", "On La1 the Si would change the volume by −48.1 Å³, and has 12 La at 3.44 to 3.59 Å.", "Its binding energy with a vacancy of La2 at 3.78 Å is 0.21 eV, so they attract. There the Si, which is on La2, moves 0.24 Å away from the empty site. With other neighbours it is 0.07 eV for La1 at 3.72 Å. Each is counted from the solute and the vacancy in cells of their own, with every cell corrected for its strain. A lone vacancy takes 1.43 eV on La2 and 1.52 eV on La1. In the cell that gives the binding of 0.21 eV, one La lies 8.3 Å away, about as far as the supercell reaches, yet its bond to one La, which is 6.4 Å from the defect, goes from 4.13 to 4.27 Å. So the distortion may be that of the defect and its copies together, and a lone one's may differ.", "No site between the atoms was calculated. Each cell was relaxed again after the Si, or a lone vacancy's neighbour, had been pushed 0.3 Å off its place, so that no symmetry could hold it. That lowered the cell's energy by 0.24 eV for the lone vacancy of La1 and 0.34 eV for the lone vacancy of La2, and the results above are for those forms. A lower form may still have been missed. Zero-point motion and the entropy of vibrations are left out."]}, "run_times": {"this_property": ["Choice of a supercell: 3 s on 16 vCPUs (Intel Xeon).", "r²SCAN single point, 3 runs (4 atoms, 1,500 k-points): 8 to 15 s each on 4 vCPUs (AMD EPYC), summing to 37 s.", "r²SCAN single point, 2 runs (47 atoms, 5×5×5 k-mesh): 2.0 to 3.0 min each on 16 vCPUs (AMD EPYC).", "r²SCAN relaxation in a fixed cell, 13 runs (12 k-points): from 28 s (48 atoms, 4 steps) to 5.7 min (47 atoms, 13 steps) on 16 vCPUs (AMD EPYC), summing to 34 min.", "r²SCAN single point, 5 runs (5×5×5 k-mesh): from 1.7 min (48 atoms) to 5.9 min (47 atoms) on 16 vCPUs (AMD EPYC), summing to 22 min.", "r²SCAN single point, 7 runs (5×5×5 k-mesh): from 21 min to 69 min (both of those: 47 atoms) on 16 vCPUs (AMD EPYC), summing to 6.1 h.", "r²SCAN relaxation in a fixed cell, 8 runs (12 k-points): from 34 s (48 atoms, 3 steps) to 6.5 min (47 atoms, 12 steps) on 16 vCPUs (AMD EPYC), summing to 26 min.", "Together these used 121 vCPU-hours.", "Its runs, timed or not, include those on the perfect crystal, but not any shared ones behind its elements' energies and its competing phases."]}}